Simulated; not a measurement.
{"formula": "Ag2CdSiSe3S", "space_group": "Cm", "property": "point defect", "of": {"defect": "Si vacancy"}, "method": {"name": "r²SCAN+rVV10 supercell at one k-point, searched from several starting structures in PBEsol, corrected for its size, and set against HSE06's band edges", "program": "VASP 6.6.1, with our DFT code for the band edges and the permittivity, and pydefect 0.10.1 for the correction", "known_error": "This sort of defect wasn't checked systematically, but donors' levels deeper than 0.1 eV were 0.4 eV from measured ones on average, and anion vacancies' 0.6 eV; formation energies were 0.5 eV off for Schottky and Frenkel pairs, nearly all in halides, and a like calculation of neutral oxygen vacancies was 0.8 eV off."}, "notes": ["Charges from +2 to −4 were calculated, in a supercell of 48 atoms whose images lie 10.8 Å apart. There, at one mean-value k-point, away from Γ, VASP relaxed 53 defect structures with PBEsol, and then, with r²SCAN+rVV10, the best at each charge that the defect held. A relaxation stops, often at its first step in the second functional, once it is predicted to gain under 4 meV more in the first or 8 meV in the second, and that gain is counted. One that runs out of steps may have up to 50 meV left. The size correction (after Kumagai and Oba) uses a static permittivity of 8.9 to 10.6 by axis.", "The remaining notes are on the crystal's structure and ground state.", "r²SCAN+rVV10 puts Cu's and Ag's filled d levels too high, so such a compound's gap is typically 0.6 to 1.1 eV too narrow, and can close."], "caution": "Some of these results are doubtful; see the notes after them.", "values": {"host_band_gap_eV": 1.52, "stable_charges": null, "transition_levels": [{"charges": "+2/+1", "above_valence_band_eV": 0.46, "below_conduction_band_eV": 1.06}, {"charges": "+1/0", "above_valence_band_eV": null, "below_conduction_band_eV": null}, {"charges": "0/-1", "above_valence_band_eV": null, "below_conduction_band_eV": null}, {"charges": "-1/-2", "above_valence_band_eV": 1.08, "below_conduction_band_eV": 0.44}], "formation_energy_with_fermi_level_at_valence_band_top_eV": {"+2": 1.51, "+1": 1.97, "0": null, "-1": 2.95, "-2": 4.03, "-3": 5.81, "-4": 7.74}, "formation_energy_with_fermi_level_in_mid_gap_eV": null, "growth_for_these_energies": {"favours_the_defect": "most", "chemical_potentials_from_elements_at_0_K_eV": {"Si": -1.64}, "in_equilibrium_with": ["the phases into which the crystal would decompose, in its place", "solid Ag₈SiSe₆ from Alexandria", "solid Cd₄SiSe₆ from the Materials Project", "solid AgSe₂ (structure by analogy)", "solid CdSe from the Materials Project"]}, "opposite_growth": {"chemical_potentials_from_elements_at_0_K_eV": {"Si": -0.54}, "in_equilibrium_with": ["the phases into which the crystal would decompose, in its place", "elemental Ag", "solid Ag₈SiSe₆ from Alexandria", "solid SiSe₂ (structure by analogy)"], "adds_to_formation_energy_eV": 1.1}, "unpaired_electrons": {"+2": 0, "+1": 1, "0": 0, "-1": 1, "-2": 0}}, "structure": {"cell": {"a": 8.05, "b": 8.149, "c": 7.134, "beta": 123.69}, "sites": [["Ag", "4b", 0, 0.2303, 0], ["Cd", "2a", 0.5122, 0, 0.4839], ["Si", "2a", 1.0114, 0, 0.4836], ["Se", "2a", 0.6703, 0, 0.2408], ["Se", "4b", 0.1157, 0.2221, 0.7178], ["S", "2a", 0.1257, 0, 0.2758]], "relaxed_in": "r²SCAN+rVV10", "starting_structure": "a calculated one from the Open Quantum Materials Database"}, "ground_state": {"method": "r²SCAN+rVV10", "program": "our DFT code", "energy_above_hull_meV_per_atom": 43, "magnetic_order": "none"}, "notes_on_the_results": {"notes": ["Aligned by the mean electrostatic potential, HSE06's valence-band top lies 0.39 eV below r²SCAN+rVV10's, and its conduction-band bottom 0.25 eV above r²SCAN+rVV10's, whose gap is 0.88 eV with the supercell's settings. Unless it is said below, a deep level stays put while those edges move, so its depth changes by that edge's shift.", "At a charge of −2, one Cd atom nearby moves 2.1 Å towards the site, and then has 5 Se at 2.66 to 2.95 Å, and one S and one Se have formed a bond of 2.26 Å. At a charge of −1, with one unpaired electron and 53% of the atoms' spin on one S, three Se and two Ag, one Cd atom nearby moves 2.0 Å towards the site, and then has 5 Se at 2.68 to 2.93 Å and 1 Ag at 3.26 Å, and one S and one Se have formed a bond of 2.23 Å. At a charge of +1, with one unpaired electron and 68% of the atoms' spin on two Se and one S, one Se atom nearby moves 2.4 Å, into the empty site, and then has 1 S at 2.38 Å and 2 Se at 2.41 to 2.54 Å. At a charge of +2, one Se atom nearby moves 2.2 Å, into the empty site, and then has 1 S at 2.22 Å and 2 Se at 2.42 Å.", "At a charge of −4 it or the atoms near it can rearrange, but the best such structure that was found misses being stable by 0.68 eV where it comes nearest: its nearest S (at first 2.14 Å away) moves by under 0.05 Å on average, and its 3 nearest Se (at first 2.29 Å away) move about 0.2 Å inwards.", "These energies put the crystal 43 meV per atom above its competing phases of other formulas, so it is taken as level with them, which narrows the chemical potentials' range or fixes them.", "The following capture's numbers are only for information, and aren't settled, since the energy of one of its two charges isn't. At a charge of 0 the defect can capture a hole from the valence-band top, which frees 0.83 eV. The atoms then move, by 5.2 amu^½ Å in mass-weighted distance, and give 0.34 eV to phonons, so the emission peaks at 0.49 eV. Of that relaxation, 0.04 eV is the correction for the cell's size, mostly for the ions' polarisation beyond it. The motion and its forces are only those within the cell. By the forces that set off that motion, the phonons' mean energy is 15 meV, and so the Huang–Rhys factor is 23. That makes the band 0.17 eV wide at half its height in the cold, and 0.32 eV at 300 K. The two states' parabolas cross 0.18 eV up, which is the classical barrier to capture without light. Any error in HSE06's gap passes into these energies. This capture is at the level (+1/0), 0.83 eV above the valence-band top and 0.69 eV below the conduction-band bottom. That isn't among the levels above, since the state at a charge of 0 misses being stable by 0.34 eV where it comes nearest. In that state, one Se atom nearby moves 2.7 Å, into the empty site, and then has 2 Se at 2.46 to 2.58 Å and 1 S at 2.49 Å.", "At a charge of +2, −1 and −2 at least one starting structure didn't settle, or rearranged the whole cell, and is left out. At a charge of −2 or above, the vacancy's holes can bond the anions around it in many ways. So further starting structures brought those anions together, or moved one towards the empty site. The most promising new structures, if any, were also relaxed in r²SCAN+rVV10, and count where it finds them clearly lower. A still lower one isn't ruled out.", "These further numbers aren't settled. At a charge of −1 the search for a trapped hole found one that is bound by 0.96 eV, but only 18% of it lies on its leading atom. The distortion that traps the hole costs 0.12 eV, so that its light would peak at 0.43 eV.", "The closed shell at a charge of 0 came out unstable beside a stable open one, from whose structure it wasn't started. So a lower form or spin of it may have been missed, and its energy and levels aren't settled. That charge may be the lowest in mid-gap, so the energy there isn't settled.", "These numbers aren't settled, and are only for information. The charges that came out stable are +2, +1, −1 and −2. With the Fermi level at the valence-band top, the formation energy came out at 2.80 eV at a charge of 0. Counted from the valence-band top, the runs put the level (+1/−1) at 0.49 eV. In mid-gap the formation energy came out at 2.19 eV.", "The size correction reaches 3.6 eV, so the energy at a charge of −3 and −4 is less sure. The depth of the level (−1/−2) is nearly all the valence-band top's move to HSE06's and the size correction, so it may in truth be shallow. At a charge of +1 and +2 it has in effect become Se on Si's site beside a vacancy of Se. No barrier to that change was calculated, so a plain vacancy may persist, with other levels. Only the nearest neighbours are listed, so longer bonds may be left out."]}, "run_times": {"this_property": ["Our DFT code, r²SCAN single point, 2 runs (8 atoms): 14 s (60 k-points) and 16 s (200 k-points) on 4 vCPUs.", "Our DFT code, r²SCAN single point with band energies, 3 runs (8 atoms): from 15 s (128 k-points, bands at 10 k-points) to 46 s (128 k-points, bands at 173 k-points) on 4 vCPUs, summing to 81 s.", "Our DFT code, HSE06 single point with band energies (8 atoms, 75 k-points, bands at 2 k-points): 1.7 min on 16 vCPUs (AMD EPYC).", "Our DFT code, r²SCAN DFPT Γ-point phonons, permittivity and Born charges with their ground state (8 atoms, 128 k-points, 432-point k-mesh for the density and further k-points of its own for the field's response): 2.0 min on 16 vCPUs (AMD EPYC).", "pydefect, finite-size charge corrections, 54 runs: 2 to 3 s each on 4 vCPUs (AMD EPYC), summing to 2.1 min.", "Its runs, timed or not, include those on the perfect crystal, and any on an element, but not those behind its hull of competing phases."]}}